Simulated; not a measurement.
{"formula": "Mg2FeTeO6", "space_group": "P1", "property": "band gap and magnetic moments under pressure", "method": {"name": "r²SCAN+U (U = 2.5 eV on Fe), from cells of slightly less and more volume with the shape and atoms relaxed, at 0 K", "program": "dft", "known_error": "In our tests of r²SCAN on nine mostly stiff crystals without moments, the gap's dE/d ln V was on average 1.0 eV from the measured one and its dE/dP 7 meV per GPa, though a soft crystal's error per GPa can be many times that, and those tests say nothing of a magnet's slopes."}, "notes": ["The slopes leave out spin–orbit coupling, which can change them.", "The remaining notes are on the crystal's structure and ground state.", "In our tests on oxides, the gap in r²SCAN with a U missed measured ones by 0.5 eV on average, and was about as often too wide as too narrow.", "r²SCAN+U can choose the wrong magnetic order, or give one to a crystal that really has none."], "structure": {"cell": {"a": 5.156, "b": 5.18, "c": 5.507, "alpha": 117.1, "beta": 91.07, "gamma": 119.43}, "sites": [["Mg", "1a", 0, 0, 0], ["Mg", "1a", 0.4911, 0.9807, 0.4755], ["Fe", "1a", 0.2818, 0.5599, 0.8455], ["Te", "1a", 0.7951, 0.5859, 0.3857], ["O", "1a", 0.0569, 0.4746, 0.1795], ["O", "1a", 0.1736, 0.0466, 0.6515], ["O", "1a", 0.4223, 0.1193, 0.1815], ["O", "1a", 0.5995, 0.7678, 0.6544], ["O", "1a", 0.6901, 0.7505, 0.1725], ["O", "1a", 0.8855, 0.472, 0.6578]], "relaxed_in": "r²SCAN+U (U = 2.5 eV on Fe)", "starting_structure": "a calculated one from the Alexandria database"}, "values": {"gap_slope_with_pressure_meV_per_GPa": 9.4, "gap_slope_with_log_volume_eV": -1.45, "least_direct_gap_slope_with_log_volume_eV": -1.45, "log_moment_slope_with_log_volume": 0.02, "hydrostatic_bulk_modulus_GPa": 153}, "ground_state": {"method": "r²SCAN+U", "program": "dft", "energy_above_hull_meV_per_atom": 61, "band_gap_eV": 1.52, "band_gap_with_spin_orbit_eV": 1.53, "magnetic_order": "antiferromagnetic"}, "notes_on_the_results": {"notes": ["With 2% less and more volume (steps of 0.02 in ln V), and the shape and atoms relaxed, in the same magnetic order, the pressure changes by +3.21 and −2.92 GPa, which is a bulk modulus of 153 GPa. Each 1% of volume changes a by 0.28%, b by 0.31% and c by 0.35%, and the angles too.", "The r²SCAN+U gap changes by +31 meV when squeezed and by −26 meV when stretched, so dE/d ln V is −1.45 eV and dE/dP is 9.4 meV per GPa.", "The least direct gap changes by +32 meV when squeezed and by −26 meV when stretched, so its dE/d ln V is −1.45 eV and its dE/dP is 9.5 meV per GPa.", "The integral of the spin density's size, which is 0.40 μB per atom, changes by −0.03% when squeezed and by +0.03% when stretched, so d ln m/d ln V is 0.02."]}, "run_times": {"this_property": ["r²SCAN+U relaxation in a fixed cell, 9 runs (20 atoms, 192 k-points, spin-polarised): from 1.7 min (2 steps) to 5.2 min (6 steps) on 16 vCPUs (AMD EPYC), summing to 34 min.", "r²SCAN+U single point with band energies, 3 runs (20 atoms, 192 k-points, bands at 94 k-points, spin-polarised): 50 to 60 s each on 16 vCPUs (AMD EPYC), summing to 2.7 min.", "Together these used 9.7 vCPU-hours."]}}